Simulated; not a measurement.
{"formula": "C18H20Cu2I2N2O4S2", "space_group": "P-1", "property": "spin–orbit splittings at the band edges", "method": {"name": "r²SCAN with spin–orbit coupling", "program": "dft", "known_error": "In our tests on 11 semiconductors with no atom heavier than tellurium, r²SCAN's split-off energies were typically 5% under the measured ones (in Carrier and Wei, arXiv:cond-mat/0403409), while its gaps are usually too narrow, and its spin splittings have had only one test against measurement (Sakano et al., arXiv:1205.3005)."}, "notes": ["The bands, and so the gap, were made self-consistent with spin–orbit coupling, with no atom moved.", "The crystal has an inversion, which with time reversal keeps every level twofold, so no band's spins are split.", "Coordinates of k are in the reciprocal axes of the conventional cell.", "The remaining notes are on the crystal's structure and ground state.", "r²SCAN binds monovalent Cu in halides too weakly against divalent Cu and the metal, by 0.3 to 0.5 eV for each Cu atom in our tests against measurement. So it makes the real CuCl, CuBr and CuI unstable, and halides with less Cu too stable.", "r²SCAN+rVV10 puts Cu's and Ag's filled d levels too high, so such a compound's gap is typically 0.6 to 1.1 eV too narrow, and can close."], "structure": {"cell": {"a": 4.367, "b": 10.336, "c": 12.104, "alpha": 98.96, "beta": 92.94, "gamma": 95.49}, "sites": [["N", "2i", 0.0516, 0.3245, 0.0971], ["H", "2i", 0.1586, 0.5042, 0.8637], ["H", "2i", 0.0889, 0.4622, 0.317], ["H", "2i", 0.103, 0.7005, 0.2973], ["H", "2i", 0.1449, 0.7227, 0.5289], ["H", "2i", 0.2064, 0.5128, 0.0796], ["H", "2i", 0.2583, 0.5582, 0.5109], ["H", "2i", 0.3972, 0.0413, 0.8607], ["H", "2i", 0.4325, 0.6878, 0.2197], ["H", "2i", 0.4475, 0.4528, 0.2572], ["H", "2i", 0.4872, 0.6899, 0.5991], ["Cu", "2i", 0.3467, 0.0788, 0.5636], ["C", "2i", 0.092, 0.8989, 0.9279], ["C", "2i", 0.0738, 0.4648, 0.1387], ["C", "2i", 0.127, 0.124, 0.9956], ["C", "2i", 0.1458, 0.7695, 0.8636], ["C", "2i", 0.2268, 0.0239, 0.9204], ["C", "2i", 0.2234, 0.2677, 0.0127], ["C", "2i", 0.2351, 0.5005, 0.2561], ["C", "2i", 0.3089, 0.649, 0.2858], ["C", "2i", 0.3377, 0.663, 0.5225], ["O", "2i", 0.328, 0.7455, 0.7929], ["O", "2i", 0.4151, 0.3266, 0.9644], ["S", "2i", 0.4304, 0.3009, 0.5903], ["I", "2i", 0.1669, 0.0104, 0.3474]], "relaxed_in": "r²SCAN+rVV10", "starting_structure": "a measured one from the Crystallography Open Database"}, "values": {"r²SCAN_gap_without_the_coupling_eV": 0.28, "r²SCAN_gap_with_the_coupling_eV": 0.24, "valence_top_at": "zone-boundary point k = (0, 0.5, −0.5)", "conduction_bottom_at": "zone-boundary point k = (0, 0.5, −0.5)", "valence_spin_splitting_meV": 0, "valence_spin_splitting_coefficient_α_eV_Å": 0, "conduction_spin_splitting_meV": 0, "conduction_spin_splitting_coefficient_α_eV_Å": 0}, "ground_state": {"method": "r²SCAN+rVV10", "program": "dft", "energy_above_hull_meV_per_atom": 184, "magnetic_order": "none"}, "notes_on_the_results": {"notes": ["Without the coupling, neither edge is a threefold level that lies clear of the other bands, so no split-off energy is given."]}, "run_times": {"this_property": ["r²SCAN single point, 2 runs (50 atoms): 8 s (20 k-points) and 20 s (84 k-points) on 16 vCPUs (AMD EPYC).", "r²SCAN single point with band energies, 2 runs (50 atoms, 56 k-points): 23 s (bands at 24 k-points) and 50 s (bands at 153 k-points) on 16 vCPUs (AMD EPYC).", "r²SCAN+SOC single point with band energies (50 atoms, 32 k-points, with a search for the band edges over many further k-points): 62 s on 16 vCPUs (AMD EPYC).", "Together these used 43 vCPU-minutes."]}}